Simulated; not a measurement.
{"formula": "Ac2PH2I", "space_group": "P-3m1", "property": "effective masses", "method": {"name": "r²SCAN without spin–orbit coupling or phonons, as the bare bands' conductivity masses, averaged over each edge's carriers at 300 K", "program": "The DFT code and BoltzTraP2 26.3.1", "known_error": "In our tests against HSE06 with spin–orbit coupling, r²SCAN's mean masses were 8% off for the electrons of 12 semiconductors and 13% off for the holes of nine, which were mostly too light."}, "notes": ["A carrier's mass is the harmonic mean over directions.", "The distance to the next band is the least at one k-point, among the states within 0.1 eV of the edge.", "Spin–orbit coupling on its heavy atoms can change the masses markedly.", "Values are capped at 50 mₑ. A heavier mass is only rough, and the interpolation's noise can make it far too light.", "The remaining notes are on the crystal's structure and ground state.", "The gap in r²SCAN is typically 20 to 30% too narrow, by our tests."], "structure": {"cell": {"a": 4.328, "c": 8.927}, "sites": [["Ac", "2d", "1/3", "2/3", 0.2062], ["P", "1a", 0, 0, 0], ["H", "2d", "1/3", "2/3", 0.7575], ["I", "1b", 0, 0, 0.5]], "relaxed_in": "r²SCAN", "starting_structure": "a calculated one from the Alexandria database"}, "values": {"electron_mass_mₑ": 0.47, "electron_masses_by_direction_mₑ": {"in the ab plane": 0.63, "along c": 0.31}, "electron_density_of_states_mass_mₑ": 1.8, "effective_density_of_conduction_states_at_300_K_per_cm3": 5.9e+19, "conduction_bottom_at": "M", "distance_to_the_next_conduction_band_eV": 1.55, "hole_mass_mₑ": 0.55, "hole_masses_by_direction_mₑ": {"in the ab plane": 0.37, "along c": "over 50"}, "hole_density_of_states_mass_mₑ": 1.3, "effective_density_of_valence_states_at_300_K_per_cm3": 3.9e+19, "valence_top_at": "Γ", "distance_to_the_next_valence_band_eV": 0.4}, "ground_state": {"method": "r²SCAN", "program": "dft", "energy_above_hull_meV_per_atom": 0, "magnetic_order": "none"}, "notes_on_the_results": {"notes": ["Holes, whose edge lies at Γ: 0.37 mₑ in the ab plane and 450 along c, with a harmonic mean of 0.55. Their density-of-states mass, with all bands and valleys, is 1.34 mₑ. At the edge's own wavevector, the next band lies 0.54 eV lower. Among the states within 0.1 eV of the edge, that vertical distance falls to about 0.40 eV."]}, "run_times": {"this_property": ["r²SCAN single point with band energies, 5 runs (6 atoms, 81 k-points): from 3 s (bands at 1 k-point) to 24 s (bands at 252 k-points) on 4 vCPUs (AMD EPYC), summing to 69 s.", "r²SCAN single point with band energies, 2 runs (6 atoms, 81 k-points, bands at 320 k-points): 8 s each on 16 vCPUs (AMD EPYC).", "BoltzTraP2, band interpolation and Boltzmann transport (6 atoms, 3 bands, 795 irreducible k-points): 29 s on 4 vCPUs (Intel Xeon).", "Together these used 11 vCPU-minutes."]}}